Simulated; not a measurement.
{"formula": "Co7Ir", "space_group": "Fm-3m", "property": "Bader charges", "method": {"name": "r²SCAN, with Bader's analysis of the density", "program": "our DFT code", "known_error": "In our tests on over 100 crystals, our DFT code's and VASP's mean charges of an element differed by 0.01 e in the median, and by about 0.3 e at most, in perchlorates, where our DFT code's match a calculation with all the electrons."}, "notes": ["Sites are numbered by element in the order of the structure's list, and are given only where an element's atoms differ by 0.05 e or more.", "A Bader charge is not an oxidation state: in a salt it's usually smaller, and in an alloy it also counts how the atoms share the space.", "Our own script averages the atoms' charges, and gives any maximum of the density on a bond between two like atoms of a non-metal or metalloid to those atoms.", "Electrons between the atoms, as in an electride, count as an atom's unless the density has a maximum there.", "The values leave out spin–orbit coupling.", "The remaining notes are on the crystal's structure and ground state.", "r²SCAN puts the magnetic metals Cr, Fe and Co too low in energy beside many of their compounds, so one that has been made can seem unstable, most of all where that element is among its competing phases.", "The magnetic orders were compared without spin–orbit coupling, which is strong on Ir, and can change which is lowest.", "r²SCAN can give a metal moments that are too large, or that the real one lacks, and can choose the wrong order."], "structure": {"cell": {"a": 7.168}, "sites": [["Co", "4a", 0, 0, 0], ["Co", "24d", 0, 0.25, 0.25], ["Ir", "4b", 0.5, 0.5, 0.5]], "relaxed_in": "r²SCAN", "starting_structure": "a calculated one from the Alexandria database"}, "values": {"mean_charges_e": {"Co": 0.13, "Ir": -0.9}, "charges_of_unlike_sites_e": {"Co1": 0.05, "Co2": 0.14}, "mean_basin_volumes_Å3": {"Co": 10.8, "Ir": 16.7}}, "ground_state": {"method": "r²SCAN", "program": "our DFT code", "energy_above_hull_meV_per_atom": 12, "magnetic_order": "ferromagnetic"}, "run_times": {"this_property": ["Our DFT code, r²SCAN single point with Bader charges (8 atoms, 1,024 k-points, spin-polarised): 41 s on 4 vCPUs (AMD EPYC)."]}}